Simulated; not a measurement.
{"formula": "FeIrGa", "space_group": "P-62m", "property": "optical response and colour of a metal", "method": {"name": "r²SCAN", "program": "dft", "known_error": "In our tests on 21 metals, its reflectance near 633 nm missed the measured one by 4 percentage points in the median, but by 19 to 28 in copper, TiN and AuAl₂, and in an earlier test by 38 in VN."}, "notes": ["The spectrum is that of independent particles, without local fields or spin–orbit coupling. The free electrons' damping isn't calculated, but taken as 0.1 eV. The transitions between bands are smeared by 0.1 eV, and their lifetimes, which would smooth peaks and dips, are left out.", "A reflectance is a flat surface's at normal incidence, and the colour is that of its mirror reflection in daylight. They and ε are means over polarisations. The film is free-standing and has that mean ε, and the sunlight is AM1.5G. The sphere is far smaller than the wavelength, and a value for a range is a mean over photon energy.", "These are the figures of the magnetic order that is given, and can change much with that order. The plasma energy and colour can be far off if the moments are false.", "The lowest plasmon is taken as the first energy at which ε₁ rises through zero with an ε₂ under 2, or under 5 if that zero is sharp. The strongest peak of energy loss can lie far higher. Over 8 eV ε₁ often grazes zero, so the plasmon can be many eV wide, and another zero could have counted. Its energy hasn't been tested against measurement.", "The remaining notes are on the crystal's structure and ground state.", "r²SCAN puts the magnetic metals Cr, Fe and Co too low in energy beside many of their compounds, so one that has been made can seem unstable, most of all where that element is among its competing phases.", "r²SCAN can give a metal moments that are too large, or that the real one lacks, and can choose the wrong order."], "structure": {"cell": {"a": 7.158, "c": 2.84}, "sites": [["Fe", "3f", 0.3751, 0, 0], ["Ir", "1a", 0, 0, 0], ["Ir", "2d", "1/3", "2/3", 0.5], ["Ga", "3g", 0.7049, 0, 0.5]], "relaxed_in": "r²SCAN", "starting_structure": "a calculated one from the Alexandria database"}, "values": {"unscreened_plasma_energy_of_free_electrons_eV": 3.95, "least_unscreened_plasma_energy_over_polarisations_eV": 3.83, "polarisation_of_plasmon_and_onset": "none, as they are those of the mean ε", "lowest_plasmon_eV": 19.35, "interband_onset_eV": null, "reflectance_percent": {"450 nm": 56, "550 nm": 54, "633 nm": 57, "650 nm": 57}, "permittivity_at_633_nm": {"ε1": 0.35, "ε2": 26}, "interband_ε2": {"0.5 eV": 38, "0.75 eV": 39, "1 eV": 38, "1.25 eV": 30, "1.5 eV": 32, "2 eV": 25, "3 eV": 16, "5 eV": 7.8}, "colour_CIELAB": {"L*": 79, "a*": 1, "b*": 0, "C*": 1}, "sunlight_absorbed_by_an_opaque_piece_percent": 42, "daylight_through_a_10_nm_film_percent": 19, "width_of_hyperbolic_range_eV": 0.0, "absorption_of_a_small_sphere_in_water_um2_per_um3": {"400 to 700 nm": 12, "700 to 1350 nm": 3.9}, "mean_interband_ε2_from_800_to_2500_nm": 35}, "ground_state": {"method": "r²SCAN", "program": "dft", "energy_above_hull_meV_per_atom": 83, "magnetic_order": "ferromagnetic"}, "notes_on_the_results": {"notes": ["The free electrons' plasma energy is 3.95 eV (3.8 across c and 4.2 along c). The mean ε₁ first rises through zero at 0.62 eV, but with an ε₂ of 45 that is too damped to count as a plasmon. The lowest zero that is sharp, or has little loss, is the plasmon at 19.35 eV.", "The mean ε₂ of the transitions between bands is already over 1 at 0.3 eV, the lowest energy that is looked at, so no onset is given. A clear window, in which it stays under 1 just above the plasmon, is looked for only where the plasmon lies under 5 eV.", "At 633 nm, by axis, ε is −1.7 + 29i across c and 4.5 + 20i along c. Depending on the polarisation, it reflects 60% across c and 50% along c, a contrast of 10 points.", "The absorption of a small sphere of it in water has no strong, clear peak between 0.5 and 5 eV, but rises to 63 μm² per μm³ by 5 eV. The sphere's plasmon needs ε₁ near −3.5 and a small ε₂.", "From 4.54 eV to 6.04 eV, ε₁ is negative for one polarisation and positive for another, and that is the widest of several such stretches. But to count as hyperbolic it has to be larger in size than ε₂ in both, and no such range is 0.05 eV wide. Within that stretch it comes nearest at 5.36 eV, where ε is −1.1 + 7.0i across c and 1.1 + 7.9i along c."]}, "run_times": {"this_property": ["r²SCAN single point with independent-particle optics (9 atoms, 833 k-points, 146 bands, k·p interpolation between the k-points, spin-polarised): 6.4 min on 4 vCPUs (AMD EPYC)."]}}